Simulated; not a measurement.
{"formula": "CsPbCl3", "space_group": "Pm-3m", "property": "the elastic constants, and the bulk, shear and Young's moduli", "method": {"name": "small strains, starting from the crystal as relaxed in revPBE+D3", "program": "our DFT code", "run_in": "revPBE+D3", "as_run": ["Our DFT code strained the relaxed crystal, in revPBE+D3."], "in_general": "The cell is strained slightly along each independent direction, its atoms are relaxed, and the elastic constants are read from the stresses, in the ground state's own method and magnetic order. The moduli are Hill's means for a dense polycrystal at 0 K. They say how a perfect crystal gives at first, and nothing of when it yields or breaks. Our DFT code, VASP or ABINIT gives the forces and stresses, and our own scripts fit the constants to them. Outside our DFT code they also relax the atoms, and they correct VASP's stress for its cutoff."}, "notes": ["Our DFT code strained the relaxed crystal, in revPBE+D3."], "caution": "Some of these results are doubtful; see the notes after them.", "structure": {"cell": {"a": 5.705}, "sites": [["Cs", "1a", 0, 0, 0], ["Pb", "1b", 0.5, 0.5, 0.5], ["Cl", "3c", 0, 0.5, 0.5]], "relaxed_in": "revPBE+D3", "starting_structure": "a calculated one from the Materials Project"}, "values": {"bulk_modulus_in_GPa": 22, "shear_modulus_in_GPa": 10, "Young's_modulus_in_GPa": 26}, "notes_on_the_results": {"notes": ["Elastic constants in GPa (atoms relaxed under strains of about 1%): C₁₁ = 51.8, C₁₂ = 7.4, C₄₄ = 5.5.", "A polycrystal, by Hill's mean: bulk modulus 22.2 GPa, shear modulus 10.1 GPa, Young's modulus 26.2 GPa, Poisson's ratio 0.30. The crystal is so anisotropic that the mean is only a rough guide, since Reuss's and Voigt's bounds put the shear modulus between 7.9 and 12.2 GPa."]}, "run_times": {"this_calculation": ["Our DFT code, revPBE+D3 relaxation in a fixed cell for the elastic constants, 2 runs (5 atoms, 5×5×5 k-mesh, 1 step): 3 s each on 4 vCPUs (AMD EPYC)."]}}